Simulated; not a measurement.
{"formula": "MnNi9Si2", "space_group": "P4/mmm", "property": "Bader charges", "method": {"name": "r²SCAN, with Bader's analysis of the density", "program": "our DFT code", "known_error": "In our tests on over 100 crystals, our DFT code's and VASP's mean charges of an element differed by 0.01 e in the median, and by about 0.3 e at most, in perchlorates, where our DFT code's match a calculation with all the electrons."}, "notes": ["Sites are numbered by element in the order of the structure's list, and are given only where an element's atoms differ by 0.05 e or more.", "A Bader charge is not an oxidation state: in a salt it's usually smaller, and in an alloy it also counts how the atoms share the space.", "Our own script averages the atoms' charges, and gives any maximum of the density on a bond between two like atoms of a non-metal or metalloid to those atoms.", "Electrons between the atoms, as in an electride, count as an atom's unless the density has a maximum there.", "The remaining notes are on the crystal's structure and ground state.", "r²SCAN can give a metal moments that are too large, or that the real one lacks, and can choose the wrong order."], "structure": {"cell": {"a": 3.5, "c": 10.458}, "sites": [["Mn", "1a", 0, 0, 0], ["Ni", "1c", 0.5, 0.5, 0], ["Ni", "2e", 0, 0.5, 0.5], ["Ni", "2h", 0.5, 0.5, 0.3373], ["Ni", "4i", 0, 0.5, 0.1729], ["Si", "2g", 0, 0, 0.3334]], "relaxed_in": "r²SCAN", "starting_structure": "a calculated one from the Alexandria database"}, "values": {"mean_charges_e": {"Mn": 0.69, "Ni": -0.17, "Si": 0.43}, "charges_of_unlike_sites_e": {"Ni1": -0.23, "Ni2": -0.14, "Ni3": -0.13, "Ni4": -0.2}, "mean_basin_volumes_Å3": {"Mn": 9.9, "Ni": 10.7, "Si": 10.8}}, "ground_state": {"method": "r²SCAN", "program": "our DFT code", "energy_above_hull_meV_per_atom": 17, "magnetic_order": "ferromagnetic"}, "run_times": {"this_property": ["Our DFT code, r²SCAN single point with Bader charges (12 atoms, 784 k-points, spin-polarised): 63 s on 16 vCPUs (Intel Xeon)."]}}